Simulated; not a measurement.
{"formula": "Cu3NbS4", "space_group": "P-43m", "property": "self-trapping of a carrier as a small polaron", "of": {"carrier": "hole"}, "method": {"name": "r²SCAN supercell at one k-point, searched from several distortions in PBEsol, with the carrier's self-interaction avoided by taking its energy from an orbital of the distorted, neutral cell and its forces from a run with a twentieth of it", "program": "VASP 6.6.1, with our DFT code for the permittivities", "known_error": "In 34 cases in oxides and halides, of which only three were free holes, it agreed with measurement on whether a carrier traps itself."}, "notes": ["A starting distortion around a single atom was calculated for Cu and S, and for no other element.", "The remaining notes are on the crystal's structure and ground state.", "r²SCAN puts Cu's and Ag's filled d levels too high, so such a compound's gap is typically 0.6 to 1.1 eV too narrow, and can close."], "values": {"trapping_energy_eV": 0.0}, "structure": {"cell": {"a": 5.485}, "sites": [["Cu", "3c", 0, 0.5, 0.5], ["Nb", "1b", 0.5, 0.5, 0.5], ["S", "4e", 0.2568, 0.2568, 0.2568]], "relaxed_in": "r²SCAN", "starting_structure": "a measured one from the Crystallography Open Database"}, "ground_state": {"method": "r²SCAN", "program": "our DFT code", "energy_above_hull_meV_per_atom": 0, "magnetic_order": "none"}, "notes_on_the_results": {"notes": ["The supercell has 48 atoms, and its images lie 9.5 Å apart. In that cell, at one mean-value k-point, away from Γ, VASP relaxed five starting distortions with PBEsol, in which none bound the hole, and then the likeliest of them with r²SCAN. In r²SCAN, at that k-point, the undistorted cell's highest filled orbital is 63% on Cu and 37% on S, counting only what lies within spheres about the atoms.", "No self-trapped hole was found. From the likeliest starting structure it spread too far to count as localised in both functionals, even when the forces that it exerts on the atoms were artificially increased. So the trapping energy is given as 0. A large polaron, wider than the cell, isn't ruled out."]}, "run_times": {"this_property": ["Our DFT code, r²SCAN single point (8 atoms, 54 k-points): 7 s on 4 vCPUs (AMD EPYC).", "Our DFT code, r²SCAN DFPT Γ-point phonons, permittivity and Born charges with their ground state (8 atoms, 5×5×5 k-mesh, further k-points of its own for the field's response): 19 s on 16 vCPUs (AMD EPYC).", "pydefect, finite-size charge corrections: 2 s on 4 vCPUs (AMD EPYC)."]}}